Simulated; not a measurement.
{"formula": "Cr3NiIr4", "space_group": "I4/mmm", "property": "relaxed structure and formation energy", "method": {"name": "r²SCAN", "program": "dft", "known_error": "On magnetic metals in our tests, it missed measured formation enthalpies by 0.08 eV per atom and volumes by 2% on average. Its competing phases and elements may have used any of our builds. Put on one zero, their energies agreed within 0.13 meV per atom in nine of ten, but about one magnetic run in fifty ended in another state."}, "notes": ["A learned potential took the relaxation's first steps, and DFT finished it. No distortion of lower symmetry was looked for, except any that an order of spins or orbitals brings, so the crystal may be unstable against one.", "The values with spin–orbit coupling rest on a further run, with no atom moved and the spins started along c. All the others leave it out.", "The hull is built from a list of measured and predicted phases of these elements, in the same method. Most of those were relaxed by a learned potential and then loosely by DFT, which in a few left the potential's cell as it was.", "In our tests the cohesive energies of 22 transition metals missed by 0.4 eV per atom on average, and a compound carries its elements' errors in proportion.", "The states at the Fermi level are averaged over about 0.1 eV.", "A label such as Cr1 counts that element's sites, in the structure's order.", "The formation energy is relative to antiferromagnetic bcc Cr, ferromagnetic fcc Ni and fcc Ir.", "Our list of phases has no other structure of this formula, so none was compared.", "r²SCAN puts the magnetic metals Cr, Fe and Co too low in energy beside many of their compounds, so one that has been made can seem unstable, most of all where that element is among its competing phases. In our tests, the formation energies of CoSb, Co₂P, Zr₂Co, HfCo₂, FeGe, FeSi and Cr₃Si lay about 0.1 to 0.2 eV per atom above measured ones, but those of Pt's alloys with Cr or Fe (CrPt₃, FePt, FePt₃ and Fe₃Pt) lay about as far below.", "r²SCAN can give a metal moments that are too large, or that the real one lacks, and can choose the wrong order.", "r²SCAN's large moments on Cr made several metals' volumes over 5% too large in our tests."], "values": {"formation_energy_eV_per_atom": -0.193, "energy_above_hull_meV_per_atom": 26, "cohesive_energy_eV_per_atom": 5.64, "band_gap_eV": 0.0, "states_at_fermi_level_per_eV_per_atom": 1.0, "unenhanced_sommerfeld_coefficient_mJ_per_K2_per_mol_of_atoms": 2.36, "density_g_per_cm3": 15.41, "volume_Å3_per_atom": 13.25, "magnetic_order": "antiferromagnetic", "kind_of_order_is_decided_in_this_method": true, "net_moment_μB_per_formula_unit": 0.0, "formation_energy_with_spin_orbit_eV_per_atom": -0.198, "band_gap_with_spin_orbit_eV": 0.0, "states_at_fermi_level_with_spin_orbit_per_eV_per_atom": 0.97, "dimensions_of_bonding": 3, "is_polar": false, "nearest_neighbours_Å": {"Cr–Ir": 2.62, "Ni–Ir": 2.62}, "neighbours": {"Cr1": "8 Ir at 2.62 Å and 4 Ni at 2.69 Å [cuboctahedron]", "Cr2": "8 Ir (4 at 2.66 and 4 at 2.67 Å) and 4 Cr at 2.69 Å [cuboctahedron]", "Ni": "8 Ir at 2.62 Å and 4 Cr at 2.69 Å [cuboctahedron]", "Ir": "6 Cr (2 at 2.62, 2 at 2.66 and 2 at 2.67 Å), 2 Ni at 2.62 Å and 4 Ir at 2.69 Å [cuboctahedron]"}, "shortest_distances_of_other_pairs_Å": {"Ni–Ni": 3.8}, "lowest_mixture_of_other_formulas": [{"formula": "CrIr", "space_group": "Pmma", "share_of_atoms": 0.625, "formation_energy_eV_per_atom": -0.249, "structure_is_by_analogy": true}, {"formula": "CrIr3", "space_group": "Pm-3m", "share_of_atoms": 0.25, "formation_energy_eV_per_atom": -0.249, "structure_is_from": "the Materials Project"}, {"formula": "Ni", "share_of_atoms": 0.125}], "energy_above_that_mixture_meV_per_atom": 26}, "structure": {"cell": {"a": 3.8, "c": 14.676}, "sites": [["Cr", "2a", 0, 0, 0], ["Cr", "4e", 0, 0, 0.2507], ["Ni", "2b", 0, 0, 0.5], ["Ir", "8g", 0, 0.5, 0.1227]], "relaxed_in": "r²SCAN", "before_relaxation": {"source": "a calculated one from the Alexandria database", "space_group": "I4/mmm", "cell": {"a": 3.803, "c": 14.562}, "sites": [["Cr", "2a", 0, 0, 0], ["Cr", "4e", 0, 0, 0.2533], ["Ni", "2b", 0, 0, 0.5], ["Ir", "8g", 0, 0.5, 0.1268]]}}, "run_times": {"relaxation_and_ground_state": ["The learned potential PET-OMat, first guess at the structure, which DFT may not use (8 atoms): 8 s on 4 vCPUs (AMD EPYC).", "r²SCAN single point, 2 runs (8 atoms, spin-polarised): 27 s (100 k-points) and 47 s (400 k-points, light settings) on 4 vCPUs (AMD EPYC).", "r²SCAN relaxation, 5 runs (spin-polarised): from 15 s (8 atoms, 400 k-points, 6 steps) to 28 s (16 atoms, 400 k-points, 4 steps) on 16 vCPUs (AMD EPYC), summing to 98 s.", "r²SCAN single point, 8 runs: from 9 s (8 atoms, 400 k-points, light settings) to 32 s (8 atoms, 972 k-points, spin-polarised) on 4 vCPUs (AMD EPYC), summing to 2.4 min.", "r²SCAN single point, 5 runs (16 atoms, spin-polarised): from 12 s (200 k-points, light settings) to 26 s (400 k-points) on 16 vCPUs, summing to 92 s.", "r²SCAN single point with band energies (16 atoms, 400 k-points, bands at 123 k-points, spin-polarised): 37 s on 16 vCPUs (AMD EPYC).", "r²SCAN single point with density of states (16 atoms, 98 k-points, 784-point k-mesh for the density of states, spin-polarised): 17 s on 16 vCPUs (AMD EPYC).", "r²SCAN+SOC single point with density of states (16 atoms, 98 k-points, 784-point k-mesh for the density of states): 67 s on 16 vCPUs (AMD EPYC).", "Together these used 98 vCPU-minutes."]}}